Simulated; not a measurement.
{"formula": "Na3(HSO4)(SO4)", "space_group": "P2_1/c", "property": "electric field gradients and quadrupole couplings", "method": {"name": "r²SCAN", "program": "dft", "known_error": "In our tests on 74 crystals, 83 quadrupole couplings of various elements lay typically 10% from the measured ones, and within 25% four times in five, though small ones can be far off."}, "notes": ["The gradients are for atoms at rest. Vzz is the tensor's principal value of largest size. A coupling is the size of eQVzz/h, for the isotope's tabulated quadrupole moment Q (Stone, IAEA, INDC(NDS)-0833, 2021). A site's number counts its element's sites in the structure's order.", "Our tests had no ²H. Where water or a CH₃, NH₃ or NH₄ group turns, a measured coupling is an average, and can be far smaller.", "The remaining notes are on the crystal's structure and ground state.", "The gap in r²SCAN is typically 20 to 30% too narrow, by our tests."], "caution": "Some of these results are doubtful; see the notes after them.", "values": {"sites": {"Na1": {"Vzz_1e21_V_per_m2": 1.15, "asymmetry": 0.93, "Vzz_axis": "at 90° to its shortest bond (to O)", "isotope": "23Na", "quadrupole_coupling_size_MHz": 2.9, "highest_NQR_line_MHz": 1.64}, "Na2": {"Vzz_1e21_V_per_m2": -1.65, "asymmetry": 0.64, "Vzz_axis": "towards a neighbouring O", "isotope": "23Na", "quadrupole_coupling_size_MHz": 4.14, "highest_NQR_line_MHz": 2.21}, "Na3": {"Vzz_1e21_V_per_m2": 1.12, "asymmetry": 0.99, "isotope": "23Na", "quadrupole_coupling_size_MHz": 2.81, "highest_NQR_line_MHz": 1.62}, "Na4": {"Vzz_1e21_V_per_m2": 0.36, "asymmetry": 0.7, "Vzz_axis": "at 84° to its shortest bond (to O)", "isotope": "23Na", "quadrupole_coupling_size_MHz": 0.913, "highest_NQR_line_MHz": 0.493}, "H": {"Vzz_1e21_V_per_m2": 1.28, "asymmetry": 0.41, "isotope": "2H", "quadrupole_coupling_size_MHz": 0.088, "highest_NQR_line_MHz": 0.075}, "S1": {"Vzz_1e21_V_per_m2": 1.6, "asymmetry": 0.33, "isotope": "33S", "quadrupole_coupling_size_MHz": 2.69, "highest_NQR_line_MHz": 1.37}, "S2": {"Vzz_1e21_V_per_m2": 4.41, "asymmetry": 0.19, "isotope": "33S", "quadrupole_coupling_size_MHz": 7.4, "highest_NQR_line_MHz": 3.72}, "O1": {"Vzz_1e21_V_per_m2": 13.4, "asymmetry": 0.09, "isotope": "17O", "quadrupole_coupling_size_MHz": 8.26, "highest_NQR_line_MHz": 2.48}, "O2": {"Vzz_1e21_V_per_m2": 13.5, "asymmetry": 0.08, "isotope": "17O", "quadrupole_coupling_size_MHz": 8.34, "highest_NQR_line_MHz": 2.5}, "O3": {"Vzz_1e21_V_per_m2": 13.2, "asymmetry": 0.13, "isotope": "17O", "quadrupole_coupling_size_MHz": 8.2, "highest_NQR_line_MHz": 2.45}, "O4": {"Vzz_1e21_V_per_m2": 13.3, "asymmetry": 0.1, "isotope": "17O", "quadrupole_coupling_size_MHz": 8.21, "highest_NQR_line_MHz": 2.46}, "O5": {"Vzz_1e21_V_per_m2": 14.1, "asymmetry": 0.3, "isotope": "17O", "quadrupole_coupling_size_MHz": 8.72, "highest_NQR_line_MHz": 2.57}, "O6": {"Vzz_1e21_V_per_m2": 13.1, "asymmetry": 0.15, "isotope": "17O", "quadrupole_coupling_size_MHz": 8.13, "highest_NQR_line_MHz": 2.43}, "O7": {"Vzz_1e21_V_per_m2": 13.4, "asymmetry": 0.14, "isotope": "17O", "quadrupole_coupling_size_MHz": 8.33, "highest_NQR_line_MHz": 2.49}, "O8": {"Vzz_1e21_V_per_m2": 14.9, "asymmetry": 0.69, "isotope": "17O", "quadrupole_coupling_size_MHz": 9.2, "highest_NQR_line_MHz": 2.56}}}, "structure": {"cell": {"a": 8.673, "b": 9.616, "c": 9.081, "beta": 108.7}, "sites": [["Na", "2a", 0, 0, 0], ["Na", "2d", 0.5, 0, 0.5], ["Na", "4e", 0.1129, 0.1556, 0.3715], ["Na", "4e", 0.2354, 0.0029, 0.7734], ["H", "4e", 0.3993, 0.7326, 0.3817], ["S", "4e", 0.1351, 0.679, 0.9043], ["S", "4e", 0.3593, 0.1922, 0.1424], ["O", "4e", 0.0361, 0.5923, 0.7734], ["O", "4e", 0.09, 0.673, 0.3733], ["O", "4e", 0.1125, 0.6326, 0.05], ["O", "4e", 0.2441, 0.1254, 0.006], ["O", "4e", 0.3108, 0.6626, 0.9187], ["O", "4e", 0.3402, 0.1426, 0.2869], ["O", "4e", 0.3474, 0.1555, 0.6268], ["O", "4e", 0.4668, 0.6496, 0.3534]], "relaxed_in": "r²SCAN", "starting_structure": "a measured one from the Crystallography Open Database"}, "ground_state": {"method": "r²SCAN", "program": "dft", "energy_above_hull_meV_per_atom": 0, "magnetic_order": "none"}, "notes_on_the_results": {"notes": ["Where the asymmetry is near 1, Vzz's sign and axis say little."]}, "run_times": {"this_property": ["r²SCAN single point with electric field gradients (56 atoms, 60 k-points): 23 s on 16 vCPUs (AMD EPYC)."]}}